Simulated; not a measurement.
{"formula": "La2Fe2Co15", "space_group": "R-3m", "property": "orbital make-up of the electronic states", "method": {"name": "r²SCAN, with Löwdin's projections of the states", "program": "our DFT code", "known_error": "In our tests on 61 crystals, our DFT code and VASP agreed within 0.05 eV on a centre and 1 point on a share nine times in ten, but another choice of orbitals often changes a share by 10 to 60% of itself, and typically moves a centre by 0.1 eV, or by 0.3 for an early metal's d and 0.7 for a metal's p."}, "notes": ["Our DFT code projects the states on free atoms' orbitals, made orthogonal by Löwdin's method, and our own script averages over energy, so counts and shares are approximate.", "A shell's centre is the mean energy of the middle 80% of its filled states, over all its element's atoms, and its marks are the means around their 10% and 90% points. Its count includes its share of the bonds, so a formally empty shell has one too.", "Energies are from the Fermi level, and states are counted down to −12 eV, or −17 for La 5d. A shell may have gaps between its marks, so its centre is a mean and needn't be a level. Weight in a distant band can pull a mark far out, and the centre too.", "Densities of states are of both spins, and are converged to about 5%, except beside narrow peaks and in dips. Those at the Fermi level are averaged over about 0.1 eV, so beside a steep edge they take in its tail.", "The rest of the states lies in shells that aren't named, such as most elements' outer s, or in no orbital, as between the atoms. Most metals' empty p shells aren't projected on, so their neighbours' counts and shares take in part of that weight.", "The d shell of La is wide enough to take in part of the neighbours' states, so its weight in the filled states and at the Fermi level can be too high.", "The f shell of La is empty in the free atom, so its count is mixed in from other states, and its weight in the filled states and at the Fermi level depends much on the projection.", "The remaining notes are on the crystal's structure and ground state.", "r²SCAN puts the magnetic metals Cr, Fe and Co too low in energy beside many of their compounds, so one that has been made can seem unstable, most of all where that element is among its competing phases.", "r²SCAN can give a metal moments that are too large, or that the real one lacks, and can choose the wrong order."], "values": {"filled_shells": {"La 5d": {"electrons_per_atom": 2.6, "centre_eV": -2.81, "lower_mark_eV": -5.4, "upper_mark_eV": -0.7}, "La 4f": {"electrons_per_atom": 0.2, "centre_eV": -1.96, "lower_mark_eV": -4.2, "upper_mark_eV": -0.4}, "Fe 3d": {"electrons_per_atom": 6.7, "centre_eV": -3.08, "lower_mark_eV": -5.1, "upper_mark_eV": -1.1}, "Co 3d": {"electrons_per_atom": 7.7, "centre_eV": -2.81, "lower_mark_eV": -4.7, "upper_mark_eV": -1.0}}, "states_at_the_fermi_level_per_eV_per_atom": 0.73, "mean_states_per_eV_per_atom_in_ranges_from_the_fermi_level": {"−1.5 to 0 eV": 0.83, "−0.3 to 0 eV": 0.66, "0 to 0.3 eV": 1.08, "0 to 1.5 eV": 1.16}, "shares_at_the_fermi_level_percent": {"Co 3d": 74, "La 5d": 7, "Fe 3d": 6, "La 4f": 1, "the rest": 13}, "states_at_the_fermi_level_per_eV_per_atom_of_its_element": {"La 5d": 0.47, "La 4f": 0.071, "Fe 3d": 0.4, "Co 3d": 0.68}}, "structure": {"cell": {"a": 8.455, "c": 12.242}, "sites": [["La", "6c", 0, 0, 0.3484], ["Fe", "6c", 0, 0, 0.0973], ["Co", "9d", 0.5, 0, 0.5], ["Co", "18f", 0.2815, 0, 0], ["Co", "18h", 0.1623, 0.8377, 0.1764]], "relaxed_in": "r²SCAN", "starting_structure": "a calculated one from the Alexandria database"}, "ground_state": {"method": "r²SCAN", "program": "our DFT code", "energy_above_hull_meV_per_atom": 54, "magnetic_order": "ferromagnetic"}, "notes_on_the_results": {"notes": ["Within 1.5 eV of the Fermi level the density of states, per eV and atom and averaged over about 0.1 eV, is highest (1.40) at +0.70 eV. Within 1.5 eV of the Fermi level it is lowest (0.60) at −0.10 eV."]}, "run_times": {"this_property": ["Our DFT code, r²SCAN single point with density of states (19 atoms, 6×6×6 k-mesh, 11×11×11 k-mesh for the density of states, spin-polarised): 2.1 min on 16 vCPUs (AMD EPYC)."]}}